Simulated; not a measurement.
{"title": "H₂O breaking the Si–N back bond of (*N)₂SiF₂, on β-Si₃N₄(0001) with 6.0 F and 6.0 NH per nm² (after 1 HF)", "sort": "cleavage of a back bond", "process": "chemical etching, by neutral molecules or atoms in a vacuum, with no ions, light or solvent", "equation": "(*N)₂SiF₂ + H₂O(g) → (*N)SiF₂(OH) + *NH", "notation": "A star marks an atom that is bound to the rest of the solid, a dot a dangling bond, and (g) one molecule or atom in the gas.", "surface": "β-Si₃N₄(0001) with 6.0 F and 6.0 NH per nm². The surface had already been through (*N)₂(*NH)SiF + HF(g) → (*N)₂SiF₂···*NH₂. Each earlier step gave the lowest such product that a search found, whatever its barrier. The reacting atom also has a dative bond to *NH₂, which the step's equation leaves out.", "molecules": ["H₂O, water"], "series": [{"series": "A molecule breaks one of a surface atom's bonds (the proton's relay: none; the surface: β-Si₃N₄(0001) with 6.0 F and 6.0 NH per nm²; the site: 1; the bond: to *N (a back bond); the atom's end groups: F₂; the atom's bonds to the solid: 2; the earlier steps: 1 × HF)", "what_changes": "the etchant", "here": "H₂O"}, {"series": "A molecule breaks one of a surface atom's bonds (the etchant: H₂O; the proton's relay: none; the atom's end groups: F₂; the atom's bonds to the solid: 2; the earlier steps: 1 × HF; the kind of bond: one to the solid)", "what_changes": "the surface and its site, and where an atom has unlike bonds the one that breaks", "here": "β-Si₃N₄(0001) with 6.0 F and 6.0 NH per nm²; site 1; (*N)₂SiF₂; bond to *N (a back bond)"}, {"series": "A molecule breaks one of a surface atom's bonds (the etchant: H₂O; the proton's relay: none; the surface: β-Si₃N₄(0001) with 6.0 F and 6.0 NH per nm²; the site: 1; the atom's end groups at first: F; the kind of bond: one to the solid; the earlier steps' gas: HF)", "what_changes": "the number of earlier steps on that atom, and where an atom has unlike bonds the one that breaks", "here": "1, (*N)₂SiF₂, bond to *N (a back bond)"}], "method": {"slab": "The slab was cut from the bulk crystal, with five atomic planes. Its lowest layers are held at the bulk's places, and their cut bonds are capped with H. Its top was annealed with the learned potential PET-MAD-S 1.6, and r²SCAN+rVV10 then chose among several forms. For this record DFT relaxed all but the 60 held atoms of the slab's 143 (Si₄₅N₆₀H₂₈F₁₀), in a periodic cell of 13.16 by 13.16 Å at 120° (1.50 nm²) that is 22.5 Å high. The cell's sides and the held atoms' places were set beforehand, with our DFT code, another plane-wave PAW code.", "dft": "Plane-wave PAW DFT in VASP 6.6.1, with a cutoff of 500 eV, the Γ point alone, Gaussian smearing of 0.01 eV and a dipole correction. Each gas is one molecule in a box, at the same cutoff. The PAW datasets are VASP's F_GW_new, H_GW, N_GW_new, O_GW_new and Si, whose projectors are applied in real space on slabs. Structures were converged on r²SCAN+rVV10's own forces, to 0.03 eV/Å unless a doubt says otherwise, by our optimiser, in which a learned potential only chooses the next point. Each energy is then a single point from a fresh start, with its total moment held at a whole number. Where a closed shell on a slab had orbitals that polarise easily, or a narrow gap, a start with opposed moments was tried too, and a triplet if that won, if the gap was narrow or, in r²SCAN+rVV10, if one atom had filled and empty levels close together. A molecule with a small gap was tried at other total moments. Other methods began from r²SCAN+rVV10's moments, and on a slab kept an open shell's total. The lowest state is given, and that search can miss a lower one. The values in HSE06-D3(BJ), rev-vdW-DF2 and RPBE are such single points on r²SCAN+rVV10's structures, and not those methods' own minima or saddles. RPBE has no dispersion term, so can put a state that dispersion binds, as it does a large adsorbed molecule, far too high. Short launches in RPBE start each run, seed its spins, and print the charges of r²SCAN+rVV10's orbitals, which they then hold still. Their energies and forces, of which VASP can warn, aren't used. HSE06's exact exchange is on VASP's coarser grid (PRECFOCK = Fast), which by an estimate puts about 1% of such cases off by 0.02 to 0.05 eV, or over 10% of a small value.", "search": "Paths were searched with the potential PET-MAD (PET-MAD-S 1.6, learned from r²SCAN without spin), with D3(BJ) added. From 2 choices of reacting atoms it relaxed 98 poses with the bonds half made, tried to climb from 6 of them to saddles, and drove the bonds from 26 other starts, and found 22 paths, repeats included. 4 of the lowest paths were then tried in DFT. The record gives one that runs downhill from the gas if there is one, and otherwise the lowest, preferring those without side reactions. Each saddle has a negative curvature in DFT, and was followed down on both sides. A lower path, or another reaction altogether, may exist. Any barrier between the gas and the path's start wasn't searched for in DFT. Beside those counts, a second search from 25 new starts, with another learned potential, offered DFT two further paths. The path that is given came from it. The lowest product was also sought by a second search, from new starts. Adsorbed forms were then sought again, by 114 relaxations on PET-MAD, this time also keeping those in which a proton passes to a base. DFT relaxed 1 of the new forms, which gave the adsorbed complex.", "clusters": "A value “on a cluster” is the slab's in HSE06-D3(BJ), plus the named method's less HSE06-D3(BJ)'s on H14F2N4OSi4, which is cut from each structure around the reacting atoms, with H on its 10 cut bonds. A gas is its own cluster. Those runs are PySCF's, all-electron and scalar-relativistic (X2C), with density fitting and no counterpoise correction. The functionals are in x2c-TZVPPall with added diffuse functions, and the VV10 and rVV10 terms are evaluated on densities that were converged without them. CCSD(T) is on restricted Hartree–Fock orbitals in x2c-TZVPPall, with a frozen core, and without the empty natural orbitals that MP2 and HSE06 hardly fill. MP2 adds those orbitals and the step to x2c-QZVPPall with diffuse functions, without extrapolating. Whatever the cluster leaves out, such as most of a molecule's binding by dispersion, stays the hybrid's. As a test of the cut, the change from r²SCAN+rVV10 to HSE06-D3(BJ) in the barrier differs by 0.01 eV between cluster and slab, or 1% of that value. In six steps of deposition, ωB97M-V's values on a cluster lay a mean 0.07 eV (6%) from its values on the whole slab in our DFT code, mostly binding more, and 0.19 eV (25%) for one adsorption.", "zero_point_terms": "They are harmonic, from the vibrations of 13 atoms at and around the reacting bonds, with all the others held. DFT's are from central differences of 0.03 Å, which soften the turning of an X–H, so that a free H₂'s or HF's reads up to about 200i cm⁻¹. "}, "known_errors": ["Where 17 saddles from the same search were set against experiments, mostly for small molecules on silicon and metals, r²SCAN+rVV10's energy from the gas was off by 0.38 eV on average (70% of their mean size), and too low in 16. Against seven measured activation energies of eliminations from silanes, halodisilanes and germanes in the gas, r²SCAN+rVV10 with zero-point terms was off by 0.18 eV on average (8%), and missed our mark on the changes between like reactions (0.28 eV off, or about 100% of their mean size). On those molecules ωB97M-V (7%) and CCSD(T) (5%) met our marks. The highest step of one atom's removal didn't predict the measured activation energies of eight whole etches of Si and SiO₂, and missed our mark. Three of those, all by halogens or their atoms, had a stage for which no path to a stable product was found, and the other five were off by 0.8 eV on average (about 80%). These checks, and any counts of repeated searches, are from calculations in our DFT code, another code. The quickest 26 of 28 steps that were searched afresh in both codes had the same sort of outcome, though in one a search found only a part of the path. Their r²SCAN+rVV10 barriers and other energies differed by a mean 0.018 eV (under 2%), and by at most 0.05 eV but for two reaction energies (0.13 and 0.28 eV), whose searches probably found different products. The other 2 weren't compared.", "In a random 44 steps with a whole barrier, a harder search from another seed moved that by a mean 0.04 eV (3%), and lowered no highest saddle by over 0.05 eV, but in two it found only a barrier 0.3 or 0.5 eV (5 or 48%) higher. Of eight with a partial or stray path, it lowered one by 1.05 eV (75% of those barriers' mean). Of 11 with no barrier, it gave a saddle in one. ", "Energies are electronic ones, extrapolated to no smearing, with no zero-point, thermal or entropy terms and no spin–orbit coupling. They hold for this slab and coverage, and the slab's size wasn't varied for this case.", "A lower adsorbed form may still lie nearby. ", "A surface that earlier steps prepared may not be in its lowest form. "], "doubts": ["Some of these results are doubtful; see the notes after them."], "reacting_bonds": {"mechanism_searched": "The reacting Si atom gains OH, and the N atom from which it parts gains H.", "site_and_mechanism": "directly", "bonds_to_form": ["Si85–O144", "N79–H145"], "bonds_to_break": ["O144–H145", "Si85–N79"]}, "outcome": "One saddle was found on the path.", "values": [{"quantity": "barrier", "definition": "The energy of the saddle less that of the adsorbed complex. The path itself starts 0.06 eV above the latter, and no barrier between those two was calculated.", "eV": {"r²SCAN+rVV10": 1.09, "CCSD(T) on a cluster": 1.25, "HSE06-D3(BJ)": 1.18, "rev-vdW-DF2": 1.1, "RPBE": 1.43, "ωB97M-V on a cluster": 1.23}, "agreement": "The slab's 3 methods with dispersion span 0.09 eV, or 8% of r²SCAN+rVV10's value.", "zero_point_term_to_add_eV": {"r²SCAN+rVV10": 0.0}}, {"quantity": "saddle's energy from the gas", "definition": "The energy of the saddle less that of the reactants apart. It's negative where the saddle lies below the gas's level.", "eV": {"r²SCAN+rVV10": 0.66, "CCSD(T) on a cluster": 0.88, "HSE06-D3(BJ)": 0.81, "rev-vdW-DF2": 0.72, "RPBE": 1.33, "ωB97M-V on a cluster": 0.85}, "agreement": "The slab's 3 methods with dispersion agree on the sign, and span 0.15 eV, or 23% of r²SCAN+rVV10's value. RPBE, without dispersion, has the same sign as r²SCAN+rVV10.", "zero_point_term_to_add_eV": {"r²SCAN+rVV10": 0.08}}, {"quantity": "reverse barrier", "definition": "The energy of the saddle less that of the path's end.", "eV": {"r²SCAN+rVV10": 1.9, "CCSD(T) on a cluster": 1.98, "HSE06-D3(BJ)": 1.86, "rev-vdW-DF2": 1.79, "RPBE": 2.31, "ωB97M-V on a cluster": 1.94}, "agreement": "The slab's 3 methods with dispersion span 0.11 eV, or 6% of r²SCAN+rVV10's value.", "zero_point_term_to_add_eV": {"r²SCAN+rVV10": 0.02}}, {"quantity": "adsorption energy", "definition": "The energy of the adsorbed complex less that of the reactants apart. It's negative where the gas binds, before it reacts. Only places near the reacting sites were searched.", "eV": {"r²SCAN+rVV10": -0.43, "CCSD(T) on a cluster": -0.37, "HSE06-D3(BJ)": -0.37, "rev-vdW-DF2": -0.37, "RPBE": -0.1, "ωB97M-V on a cluster": -0.38}, "agreement": "The slab's 3 methods with dispersion agree on the sign, and span 0.06 eV, or 14% of r²SCAN+rVV10's value. RPBE, without dispersion, has the same sign as r²SCAN+rVV10.", "zero_point_term_to_add_eV": {"r²SCAN+rVV10": 0.08}}, {"quantity": "reaction energy", "definition": "The energy of the path's end less that of the reactants apart. It's negative where the step releases energy. The product is the minimum in which this path ends, and may not be the lowest.", "eV": {"r²SCAN+rVV10": -1.24, "CCSD(T) on a cluster": -1.1, "HSE06-D3(BJ)": -1.06, "rev-vdW-DF2": -1.06, "RPBE": -0.98, "ωB97M-V on a cluster": -1.09}, "agreement": "The slab's 3 methods with dispersion agree on the sign, and span 0.18 eV, or 15% of r²SCAN+rVV10's value. RPBE, without dispersion, has the same sign as r²SCAN+rVV10.", "zero_point_term_to_add_eV": {"r²SCAN+rVV10": 0.06}}, {"quantity": "reaction energy to the lowest product found", "definition": "The same equation's energy, to the lowest product of a separate search over sites and conformers, which a learned potential proposed and DFT relaxed. No path to that product was calculated. This case's series take this value. Its route or site: directly. In it N79 is bonded to H145, Si43 and Si67; Si85 is bonded to F142, F133, O144 and N94; O144 is bonded to H146 and Si85; H145 is bonded to N79. The lowest product also has Si85–N99 parted, which its energy includes.", "eV": {"r²SCAN+rVV10": -1.42, "HSE06-D3(BJ)": -1.23, "rev-vdW-DF2": -1.22, "RPBE": -1.19}, "agreement": "The slab's 3 methods with dispersion agree on the sign, and span 0.20 eV, or 14% of r²SCAN+rVV10's value. RPBE, without dispersion, has the same sign as r²SCAN+rVV10."}], "rate_constants": {"about": "log₁₀ of rates in s⁻¹ over one saddle at one site, by harmonic transition-state theory. Each takes its method's energies, and r²SCAN+rVV10's quantum vibrations of the atoms that the zero-point terms cover, with those under 50 cm⁻¹ raised to that. The spread is that of the methods with dispersion. It isn't the whole error, since tunnelling, other paths, anharmonic motion and the other atoms' entropy are left out. None is given where a barrier is too low for the theory, or from a molecule that the method binds by under 3kT. They haven't been checked against measurements, and aren't rates of growth or etching.", "tables": [{"of": "From the gas over the saddle. It's for a free site and an ideal gas at 1 Torr, and holds while adsorbed molecules mostly desorb again. None is given where they would mostly fill the site.", "rates": [{"celsius": 25, "log10_per_second": {"r²SCAN+rVV10": -10.4, "CCSD(T) on a cluster": -14.1, "HSE06-D3(BJ)": -12.9, "rev-vdW-DF2": -11.5, "RPBE": -21.7, "ωB97M-V on a cluster": -13.6}, "spread_in_decades": 3.7}, {"celsius": 250, "log10_per_second": {"r²SCAN+rVV10": -5.4, "CCSD(T) on a cluster": -7.5, "HSE06-D3(BJ)": -6.8, "rev-vdW-DF2": -6.0, "RPBE": -11.8, "ωB97M-V on a cluster": -7.2}, "spread_in_decades": 2.1}, {"celsius": 600, "log10_per_second": {"r²SCAN+rVV10": -2.7, "CCSD(T) on a cluster": -4.0, "HSE06-D3(BJ)": -3.6, "rev-vdW-DF2": -3.1, "RPBE": -6.6, "ωB97M-V on a cluster": -3.8}, "spread_in_decades": 1.3}]}, {"of": "From the adsorbed complex over the saddle. The molecule can desorb instead, so this doesn't rank gases by how readily they react.", "rates": [{"celsius": 25, "log10_per_second": {"r²SCAN+rVV10": -7.1, "CCSD(T) on a cluster": -9.8, "HSE06-D3(BJ)": -8.6, "rev-vdW-DF2": -7.2, "RPBE": null, "ωB97M-V on a cluster": -9.4}, "spread_in_decades": 2.7}, {"celsius": 250, "log10_per_second": {"r²SCAN+rVV10": 0.4, "CCSD(T) on a cluster": -1.1, "HSE06-D3(BJ)": -0.4, "rev-vdW-DF2": 0.4, "RPBE": null, "ωB97M-V on a cluster": -0.9}, "spread_in_decades": 1.5}, {"celsius": 600, "log10_per_second": {"r²SCAN+rVV10": 4.4, "CCSD(T) on a cluster": 3.5, "HSE06-D3(BJ)": 3.9, "rev-vdW-DF2": 4.3, "RPBE": null, "ωB97M-V on a cluster": 3.6}, "spread_in_decades": 0.9}]}, {"of": "Backwards from the path's end over the saddle.", "rates": [{"celsius": 25, "log10_per_second": {"r²SCAN+rVV10": -20.5, "CCSD(T) on a cluster": -21.9, "HSE06-D3(BJ)": -19.9, "rev-vdW-DF2": -18.7, "RPBE": -27.5, "ωB97M-V on a cluster": -21.2}, "spread_in_decades": 3.2}, {"celsius": 250, "log10_per_second": {"r²SCAN+rVV10": -6.9, "CCSD(T) on a cluster": -7.6, "HSE06-D3(BJ)": -6.5, "rev-vdW-DF2": -5.8, "RPBE": -10.8, "ωB97M-V on a cluster": -7.2}, "spread_in_decades": 1.8}, {"celsius": 600, "log10_per_second": {"r²SCAN+rVV10": 0.3, "CCSD(T) on a cluster": -0.1, "HSE06-D3(BJ)": 0.5, "rev-vdW-DF2": 1.0, "RPBE": -2.1, "ωB97M-V on a cluster": 0.1}, "spread_in_decades": 1.1}]}]}, "notes": ["Where two minima follow each other on the path, the saddle between them wasn't located. They can differ in conformation or in bonding."], "states": {"about": "All of these are r²SCAN+rVV10's, unless a key names another method. An atom's number is its place in the cell, and a bonded neighbour is any atom within about 1.3 times the sum of the covalent radii, which at a saddle can be a mere contact. Energies count from the surface before the step, with any arriving gas far away. An imaginary wavenumber is from DFT's curvature along a direction that the optimiser's model gave, so its size is roughly a lower limit. Stiff vibrations are the harmonic ones above 1300 cm⁻¹, of the atoms around the reacting bonds alone. A slab's gap and edges are those of the whole thin slab at its k-points, surface states and underside included, so they aren't the material's own. Where a molecule has no bound empty level, its LUMO is a state of its box. The dipole is the whole cell's, and is positive where its positive end is on top. Bader's charges are from VASP's smooth valence density, in basins that critic2 found, and in tests lay up to 0.23 e from those of our DFT code (about 6% of Si's, and 10% of H's). ", "in_order": [{"state": "the surface before the step", "is": "a minimum", "lengths_Å": {"Si85–N79": 1.82}, "stiff_vibrations_per_cm": [1582, 3389, 3413], "bonded_neighbours_Å": {"N79": "Si67 1.73, Si43 1.73, Si85 1.82", "Si85": "F133 1.65, F142 1.66, N94 1.74, N79 1.82, N99 1.96"}, "bader_charges_e": {"N79": -2.29, "Si85": 3.18}, "gap_eV": {"r²SCAN+rVV10": 4.61, "HSE06-D3(BJ)": 5.01}, "band_edges_from_the_vacuum_eV": {"r²SCAN+rVV10": {"highest_filled": -6.47, "lowest_empty": -1.85}, "HSE06-D3(BJ)": {"highest_filled": -7.13, "lowest_empty": -2.12}}, "dipole_e_Å": -1.12}, {"state": "the arriving gas", "is": "a molecule of H₂O", "lengths_Å": {"O144–H145": 0.96}, "stiff_vibrations_per_cm": [1629, 3778, 3882], "bonded_neighbours_Å": {"O144": "H145 0.96, H146 0.96", "H145": "O144 0.96"}, "bader_charges_e": {"O144": -1.25, "H145": 0.62}, "homo_lumo_gap_eV": {"r²SCAN+rVV10": 7.19, "HSE06-D3(BJ)": 7.95}}, {"state": "the adsorbed complex", "is": "a minimum off the path, the lowest that was found with the gas whole, which may lie at another site", "energy_eV": -0.43, "lengths_Å": {"O144–H145": 0.96, "H146–F142": 2.01, "O144–H127": 2.02}, "stiff_vibrations_per_cm": [1582, 1632, 3386, 3410, 3705, 3837], "bonded_neighbours_Å": {"H127": "N103 1.02", "F142": "Si85 1.68", "O144": "H145 0.96, H146 0.97", "H145": "O144 0.96", "H146": "O144 0.97"}, "bader_charges_e": {"H127": 0.54, "F142": -0.85, "O144": -1.28, "H145": 0.63, "H146": 0.67, "sum over the atoms from the gas": 0.02}, "gap_eV": {"r²SCAN+rVV10": 4.61, "HSE06-D3(BJ)": 4.99}, "dipole_e_Å": -1.03}, {"state": "the path's start", "is": "a minimum", "energy_eV": -0.37, "lengths_Å": {"Si85–O144": 3.22, "N79–H145": 4.44, "O144–H145": 0.96, "Si85–N79": 1.86}, "stiff_vibrations_per_cm": [1569, 1579, 3173, 3403, 3709, 3843], "bonded_neighbours_Å": {"N79": "Si67 1.72, Si43 1.73, Si85 1.86", "Si85": "F133 1.64, F142 1.70, N94 1.72, N79 1.86, N99 1.90", "O144": "H145 0.96, H146 0.97", "H145": "O144 0.96"}, "bader_charges_e": {"N79": -2.29, "Si85": 3.18, "O144": -1.31, "H145": 0.65, "sum over the atoms from the gas": 0.01}, "gap_eV": {"r²SCAN+rVV10": 4.6, "HSE06-D3(BJ)": 4.99}, "dipole_e_Å": -0.99}, {"state": "intermediate 1", "is": "a minimum", "energy_eV": 0.14, "lengths_Å": {"Si85–O144": 2.03, "N79–H145": 3.07, "O144–H145": 0.97, "Si85–N79": 1.97}}, {"state": "the saddle", "is": "a saddle", "energy_eV": 0.66, "lengths_Å": {"Si85–O144": 1.83, "N79–H145": 1.55, "O144–H145": 1.07, "Si85–N79": 2.53}, "angles_deg": {"H145–O144–Si85": 88, "N79–Si85–O144": 68, "O144–H145–N79": 143, "Si85–N79–H145": 56}, "imaginary_wavenumber_per_cm": 299, "stiff_vibrations_per_cm": [1617, 1717, 2098, 3283, 3327, 3473], "bonded_neighbours_Å": {"N79": "Si67 1.69, Si43 1.70", "Si85": "F142 1.61, F133 1.64, N94 1.76, N99 1.95, O144 1.83", "O144": "H146 0.99, H145 1.07, Si85 1.83", "H145": "O144 1.07"}, "bader_charges_e": {"N79": -2.18, "Si85": 3.19, "O144": -1.41, "H145": 0.62, "sum over the atoms from the gas": -0.12}, "gap_eV": {"r²SCAN+rVV10": 4.57, "HSE06-D3(BJ)": 4.98}, "dipole_e_Å": -1.11}, {"state": "the path's end", "is": "a minimum", "energy_eV": -1.24, "lengths_Å": {"Si85–O144": 1.6, "N79–H145": 1.02, "O144–H145": 2.55, "Si85–N79": 3.67}, "stiff_vibrations_per_cm": [1567, 3449, 3473, 3497, 3569], "bonded_neighbours_Å": {"N79": "H145 1.02, Si67 1.70, Si43 1.70", "Si85": "F142 1.57, F133 1.59, O144 1.60, N94 1.73", "O144": "H146 0.97, Si85 1.60", "H145": "N79 1.02"}, "bader_charges_e": {"N79": -2.02, "Si85": 3.22, "O144": -1.51, "H145": 0.46, "sum over the atoms from the gas": -0.36}, "gap_eV": {"r²SCAN+rVV10": 4.63, "HSE06-D3(BJ)": 5.03}, "dipole_e_Å": -1.23, "other_bonds_since_the_reactants": "Si85–N99 parted"}]}, "structures": {"about": "Positions in Å of the reacting groups and the atoms that hold them, with the vacuum along +z. The minima and saddles are r²SCAN+rVV10's. The slab is periodic in its plane, so two bonded atoms may be printed a cell apart.", "the path's start": "Si43 1.52 2.19 10.15; Si67 2.64 -0.17 11.60; N79 1.93 1.40 11.63; Si85 1.69 2.19 13.30; N94 2.25 3.80 13.08; N99 -0.19 2.23 13.00; F133 2.79 1.17 13.95; F142 1.17 2.41 14.89; O144 -0.05 0.11 15.03; H145 0.27 -0.79 15.11; H146 0.57 0.68 15.51", "the saddle": "Si43 1.50 2.16 10.16; Si67 2.68 -0.19 11.55; N79 1.82 1.27 11.57; Si85 1.38 2.30 13.84; N94 2.13 3.78 13.25; N99 -0.38 2.70 13.10; F133 2.71 1.50 14.37; F142 0.79 2.67 15.29; O144 0.56 0.67 13.64; H145 0.79 0.73 12.59; H146 1.19 -0.08 13.83", "the path's end": "Si43 1.49 2.20 10.10; Si67 2.70 -0.21 11.55; N79 1.99 1.33 11.47; Si85 2.07 2.80 14.83; N94 2.28 3.85 13.48; N99 -0.28 2.49 13.00; F133 3.47 2.82 15.59; F142 1.01 3.36 15.84; O144 1.67 1.25 14.66; H145 2.13 1.96 12.25; H146 1.87 0.55 14.01"}, "notes_on_the_results": {"doubts": ["The crystal's own narrow channels run straight through the slab, to its held back. Its lowest empty level lies at its back.", "Intermediate 1 lies 0.51 eV above the path's start. No path up to it was converged, so a higher saddle may lie there.", "By the path's end, Si85–N99 parted too. The equation doesn't show that, and the energies include it.", "DFT also followed a path whose top lies 0.30 eV lower. It was passed over for a side reaction or for its product, so there may be an easier way."]}, "run_times": ["search for the lowest product with the learned potential PET-MAD and D3(BJ), 4 runs (143 to 146 atoms): 277 to 991 s each on 16 vCPUs (AMD EPYC).", "relaxations with the learned potential PET-MAD and D3(BJ) (143 atoms): 330 s on 8 vCPUs (Intel Xeon).", "search for the step's paths with the learned potential PET-MAD and D3(BJ) (146 atoms): 6,867 s on 16 vCPUs (Intel Xeon).", "starts for a second search with the learned potential PET-MAD and D3(BJ) (146 atoms): 317 s on 8 vCPUs (Intel Xeon).", "searches for saddles and their ends with a learned potential, and not DFT (146 atoms): 178 s on one shared H100.", "single points on a second search's paths with the learned potential PET-MAD and D3(BJ) (146 atoms): 149 s on 4 vCPUs (Intel Xeon).", "first guesses at the step's saddles with the learned potential PET-MAD and D3(BJ) (146 atoms): 480 s on 16 vCPUs (AMD EPYC).", "relaxations with a learned potential, and not DFT (146 atoms): 61 s on one shared H100.", "checks of the proposed structures with the learned potential PET-MAD and D3(BJ) (146 atoms): 26 s on 8 vCPUs (AMD EPYC).", "search for adsorbed complexes with the learned potential PET-MAD and D3(BJ) (146 atoms): 822 s on 16 vCPUs (AMD EPYC).", "single points of a molecule or a capped cluster in HSE06-D3(BJ), ωB97M-V, r²SCAN+rVV10, in a triple-zeta basis, in PySCF, 2 runs (3 to 22 atoms): 12 to 225 s each on 8 vCPUs (AMD EPYC).", "CCSD(T) of a molecule or a capped cluster in a triple-zeta basis, with MP2 in a quadruple-zeta one, in PySCF, 5 runs (22 to 25 atoms): 1,119 to 3,313 s each on 16 vCPUs (AMD EPYC).", "CCSD(T) of a molecule or a capped cluster in a triple-zeta basis, with MP2 in a quadruple-zeta one, in PySCF (3 atoms): 6 s on 8 vCPUs (AMD EPYC).", "single points of a molecule or a capped cluster in HSE06-D3(BJ), ωB97M-V, r²SCAN+rVV10, in a triple-zeta basis, in PySCF, 4 runs (25 atoms): 148 to 226 s each on 16 vCPUs (AMD EPYC, Intel Xeon)."]}